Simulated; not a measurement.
{"formula": "Mg3NiPd12", "space_group": "P4/mmm", "property": "Bader charges", "method": {"name": "r²SCAN, with Bader's analysis of the density", "program": "our DFT code", "known_error": "In our tests on over 100 crystals, our DFT code's and VASP's mean charges of an element differed by 0.01 e in the median, and by about 0.3 e at most, in perchlorates, where our DFT code's match a calculation with all the electrons."}, "notes": ["Sites are numbered by element in the order of the structure's list, and are given only where an element's atoms differ by 0.05 e or more.", "A Bader charge is not an oxidation state: in a salt it's usually smaller, and in an alloy it also counts how the atoms share the space.", "Our own script averages the atoms' charges, and gives any maximum of the density on a bond between two like atoms of a non-metal or metalloid to those atoms.", "Electrons between the atoms, as in an electride, count as an atom's unless the density has a maximum there.", "The remaining notes are on the crystal's structure and ground state.", "r²SCAN can give a metal moments that are too large, or that the real one lacks, and can choose the wrong order."], "caution": "The crystal's structure or ground state is in some doubt; see the notes after the results.", "values": {"mean_charges_e": {"Mg": 1.62, "Ni": 0.38, "Pd": -0.44}, "charges_of_unlike_sites_e": {"Pd1": -0.57, "Pd2": -0.11, "Pd3": -0.56, "Pd4": -0.53, "Pd5": -0.33}, "mean_basin_volumes_Å3": {"Mg": 5.3, "Ni": 11.2, "Pd": 17.6}}, "structure": {"cell": {"a": 3.897, "c": 15.682}, "sites": [["Mg", "1a", 0, 0, 0], ["Mg", "2g", 0, 0, 0.2536], ["Ni", "1b", 0, 0, 0.5], ["Pd", "1c", 0.5, 0.5, 0], ["Pd", "1d", 0.5, 0.5, 0.5], ["Pd", "2h", 0.5, 0.5, 0.2544], ["Pd", "4i", 0, 0.5, 0.1272], ["Pd", "4i", 0, 0.5, 0.3815]], "relaxed_in": "r²SCAN", "starting_structure": "a calculated one from the Alexandria database"}, "ground_state": {"method": "r²SCAN", "program": "our DFT code", "energy_above_hull_meV_per_atom": 27, "magnetic_order": "ferromagnetic", "kind_of_order_is_decided_in_this_method": false}, "notes_on_the_results": {"notes": ["The remaining notes are on the crystal's structure and ground state.", "The magnetic order is undecided, since the lowest states are too close to rank with confidence."]}, "run_times": {"this_property": ["Our DFT code, r²SCAN single point with Bader charges (16 atoms, 1,152 k-points, spin-polarised): 2.4 min on 16 vCPUs (Intel Xeon)."]}}